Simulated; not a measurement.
{"material": "amorphous SiO₂/largely crystalline HfO₂ with an oxide layer of 50% Ce and 50% Li", "family": "dipole layers between amorphous silica and largely crystalline hafnia", "design": {"dopant": "Li", "codopant": "Ce", "share": 50}, "added_cations_1e14_per_cm2": {"Ce": 3.63, "Li": 3.63}, "method": "Learned potentials made this structure. NEP89 quenched the two films, and PET-MAD relaxed them, and then, with every mass set to 25 u, melted the middle of the stack at 5000 K, held it at 3200 K for 4.5 ps, cooled it to 1400 K in 9 ps and then to 100 K, and relaxed it. r²SCAN at 500 eV (PAW, Γ point, dipole correction) then relaxed it for up to 12 steps, towards 0.12 eV/Å. Atoms tagged 0 stayed where the potentials put them, and those tagged 2 moved as one body. The undoped stacks' and crystalline oxides' values were calculated beforehand in the DFT code, with the same PAW files. A threshold shift is the vacuum step of a blank, which is the same stack with a layer of HfO₂, less this stack's.", "check_against_measurements": "This method missed its check: for six elements, differences between mean shifts were 0.32 V off, where 0.25 was allowed and predicting no change gives 0.44. That supports a large change's direction, and not its size. The other quantities are unchecked. No measured shift was compared for Ce. No measured shift was compared for Li.", "limits": "There is no silicon channel, gate metal or fixed charge, and the layer was put at the interface by hand. The potentials have no explicit long-range electrostatics. PET-MAD's energies favour large dipoles more than r²SCAN's do, so it probably exaggerates differences between layers. The slab's free faces can set its gap. The melt's height is fixed by an assumed volume for each oxide, which the added thickness mostly repeats.", "note": "This is one small glass. Its step scatters from glass to glass by 0.6 to 1.2 V, depending on the layer, so only the mean of many is a prediction. A state's shares are as the DFT code divides it among the atoms, and another division would give other shares.", "zero_of_the_shifts": "The blank only adds HfO₂ to HfO₂, which should shift nothing, yet its vacuum step lies 0.26 ± 0.05 V from that of the stack with no layer, for an unknown cause. So the zero of these shifts is unsure by about that much, and those from the blank were mostly more negative than the measured ones.", "threshold_shift_of_all_cells_V": {"mean": -0.729, "standard_error": 0.064, "cells": 121, "mean_from_the_stack_with_no_layer": -0.467}, "r2SCAN": {"vacuum_step_hafnia_less_silica_eV": 0.095, "slab_gap_eV": 0.346, "highest_filled_state_shares": {"O": 0.95, "Si": 0.0, "Hf": 0.05, "Ce": 0.0, "Li": 0.0}, "lowest_empty_state_shares": {"O": 0.03, "Si": 0.0, "Hf": 0.0, "Ce": 0.96, "Li": 0.0}, "threshold_shift_V": -1.51, "largest_force_left_eV_per_angstrom": 0.101, "dopants": {"Ce": {"effective_coordination_number": 4.25, "oxygen_bond_angstrom": 2.219, "share_of_its_oxygens_on_Si": 0.16, "share_of_its_oxygens_on_Hf": 0.89}, "Li": {"effective_coordination_number": 2.89, "oxygen_bond_angstrom": 1.946, "share_of_its_oxygens_on_Si": 0.36, "share_of_its_oxygens_on_Hf": 0.64}}, "Si_O_Si_bridges": 40, "oxygens_on_one_Si": 16, "O_O_bonds": 0}, "structure_from_the_learned_potentials": {"cell_angstrom": [10.5, 10.5, 28.0], "elements": "O O O O O Si Si O Si Si Si O Si Si O O O Si O Si Si O O Si Si Si O O O O O Si O O O O O O O O Si O O O Si O O O O O O O O Si O O O Si Si O Si Si Si O Si O Si O O O O O Hf O O O Hf O Hf O O O O O O O Hf O O O Hf Hf O O O O Hf O O O O O O Hf Hf O Hf O Hf O O Hf O O Hf Hf O O Hf O Hf O Hf O Hf O Hf O O Hf O Hf O O Hf O O O O O O O Hf Hf Ce Ce O O Li Ce O O Li O O Ce O O O Li O Li", "tags": "101011000000111100101101001100010011001110100001010111001011010010110110211222221212112212212221212111111112222111222112211211122212121221211211111111111111111111", "positions_angstrom": [[1.06, 7.328, 11.441], [6.463, 9.793, 5.169], [0.863, 1.062, 14.585], [7.145, 3.904, 5.55], [5.229, 9.136, 12.401], [9.148, 0.887, 8.856], [5.062, 9.721, 6.008], [4.737, 3.018, 6.093], [2.286, 0.317, 6.087], [1.471, 7.931, 7.356], [6.609, 5.971, 8.443], [3.157, 4.156, 7.823], [2.119, 2.067, 14.364], [0.058, 10.454, 13.641], [1.421, 7.999, 8.978], [6.611, 1.173, 12.175], [5.326, 6.929, 8.068], [5.747, 4.28, 6.285], [0.72, 8.95, 14.034], [3.699, 2.698, 7.283], [2.135, 7.291, 10.264], [4.768, 2.803, 11.095], [3.79, 0.089, 5.451], [5.972, 2.631, 12.223], [8.681, 3.822, 6.118], [6.807, 9.943, 8.437], [9.415, 10.045, 9.749], [0.887, 4.562, 12.145], [4.597, 8.189, 5.898], [6.177, 4.528, 7.836], [0.676, 4.201, 8.462], [3.919, 1.931, 10.035], [8.748, 3.639, 7.738], [8.982, 10.395, 5.23], [5.236, 3.026, 13.614], [6.656, 5.828, 10.018], [1.889, 9.407, 6.799], [8.011, 6.479, 7.722], [9.673, 2.21, 9.674], [7.518, 0.908, 8.69], [2.165, 4.296, 9.077], [4.516, 2.015, 8.502], [3.134, 7.337, 13.665], [9.978, 0.842, 7.446], [9.97, 1.032, 5.831], [5.452, 10.163, 7.547], [8.366, 7.775, 5.407], [2.553, 2.97, 10.037], [2.732, 6.909, 7.104], [2.739, 6.218, 16.995], [0.962, 0.732, 5.223], [0.151, 0.341, 12.12], [3.829, 0.385, 10.583], [2.379, 8.756, 14.022], [9.45, 2.54, 5.471], [2.49, 1.681, 6.961], [9.182, 7.547, 10.333], [7.912, 9.303, 5.748], [8.4, 8.91, 10.479], [6.902, 9.061, 9.773], [9.066, 6.73, 6.462], [6.712, 5.385, 11.57], [4.341, 6.862, 6.758], [4.889, 5.607, 5.854], [3.864, 9.539, 11.573], [9.337, 5.275, 5.78], [9.701, 3.759, 9.059], [8.229, 9.244, 12.022], [0.046, 7.358, 6.792], [3.264, 1.756, 15.444], [9.382, 4.742, 10.264], [7.828, 9.237, 7.382], [9.482, 9.522, 21.291], [1.733, 3.669, 14.599], [1.844, 3.632, 17.996], [0.095, 0.772, 21.011], [6.813, 7.771, 22.382], [5.662, 2.522, 22.821], [4.223, 2.52, 21.301], [2.854, 9.513, 22.763], [9.725, 9.634, 19.171], [0.41, 6.022, 22.827], [1.051, 7.884, 18.073], [5.663, 6.025, 22.821], [4.468, 3.682, 16.746], [7.03, 2.396, 18.734], [6.814, 4.272, 22.387], [2.853, 6.016, 22.775], [10.043, 6.126, 13.745], [0.095, 4.27, 21.014], [9.479, 2.522, 21.293], [4.678, 5.63, 17.233], [2.817, 0.77, 20.816], [5.342, 4.27, 21.005], [2.854, 2.512, 22.78], [9.731, 2.582, 19.178], [9.481, 6.022, 21.29], [4.291, 2.226, 19.19], [0.41, 2.519, 22.831], [1.866, 0.625, 17.891], [9.674, 5.967, 19.054], [5.447, 6.169, 15.271], [7.857, 6.187, 12.327], [5.434, 2.322, 15.52], [7.051, 10.07, 13.357], [9.334, 2.857, 13.683], [8.631, 1.871, 15.374], [5.344, 7.768, 20.995], [4.225, 6.018, 21.3], [2.82, 7.758, 20.815], [8.101, 2.526, 22.759], [9.451, 7.814, 18.276], [4.033, 5.84, 19.152], [9.604, 3.745, 16.206], [1.562, 7.767, 22.4], [1.56, 4.267, 22.407], [8.07, 4.272, 20.802], [6.991, 3.79, 11.74], [3.116, 2.193, 17.557], [8.07, 0.776, 20.802], [6.811, 0.772, 22.384], [6.602, 8.421, 14.557], [5.742, 0.897, 18.861], [8.101, 9.522, 22.751], [9.826, 6.144, 11.679], [7.47, 8.511, 18.028], [6.966, 7.468, 16.431], [2.818, 4.26, 20.823], [0.411, 9.52, 22.828], [4.227, 9.518, 21.293], [4.983, 0.972, 17.054], [1.562, 0.768, 22.402], [2.772, 9.754, 12.765], [0.098, 7.772, 21.006], [10.338, 4.331, 14.479], [5.662, 9.522, 22.814], [8.102, 6.026, 22.754], [4.592, 9.639, 19.169], [8.072, 7.77, 20.799], [9.006, 7.333, 16.366], [2.911, 9.157, 15.485], [5.34, 0.772, 20.999], [10.466, 0.858, 18.521], [5.136, 7.2, 13.656], [3.031, 8.695, 17.598], [2.832, 4.226, 12.398], [5.246, 5.769, 12.25], [2.632, 2.173, 12.832], [9.856, 2.053, 11.867], [1.763, 5.544, 18.779], [5.0, 7.753, 17.276], [3.416, 8.239, 10.654], [0.444, 9.452, 10.967], [6.792, 0.914, 14.878], [7.169, 3.063, 16.136], [8.182, 3.974, 18.17], [2.503, 5.665, 9.951], [9.021, 0.004, 14.218], [9.418, 0.925, 16.902], [5.92, 8.13, 19.086], [6.793, 5.702, 17.55], [9.946, 7.638, 14.796]]}, "structure_after_r2SCAN": {"cell_angstrom": [10.5, 10.5, 28.0], "elements": "O O O O O Si Si O Si Si Si O Si Si O O O Si O Si Si O O Si Si Si O O O O O Si O O O O O O O O Si O O O Si O O O O O O O O Si O O O Si Si O Si Si Si O Si O Si O O O O O Hf O O O Hf O Hf O O O O O O O Hf O O O Hf Hf O O O O Hf O O O O O O Hf Hf O Hf O Hf O O Hf O O Hf Hf O O Hf O Hf O Hf O Hf O Hf O O Hf O Hf O O Hf O O O O O O O Hf Hf Ce Ce O O Li Ce O O Li O O Ce O O O Li O Li", "tags": "101011000000111100101101001100010011001110100001010111001011010010110110211222221212112212212221212111111112222111222112211211122212121221211211111111111111111111", "positions_angstrom": [[1.03, 7.359, 11.422], [6.463, 9.793, 5.169], [0.891, 1.134, 14.52], [7.145, 3.904, 5.55], [5.219, 9.223, 12.339], [9.142, 0.894, 8.851], [5.062, 9.721, 6.008], [4.737, 3.018, 6.093], [2.286, 0.317, 6.087], [1.471, 7.931, 7.356], [6.609, 5.971, 8.443], [3.157, 4.156, 7.823], [2.168, 2.093, 14.284], [0.046, 10.562, 13.575], [1.408, 8.018, 8.968], [6.571, 1.238, 12.111], [5.326, 6.929, 8.068], [5.747, 4.28, 6.285], [0.676, 9.04, 13.947], [3.699, 2.698, 7.283], [2.114, 7.325, 10.261], [4.763, 2.882, 11.028], [3.79, 0.089, 5.451], [5.945, 2.696, 12.175], [8.681, 3.822, 6.118], [6.807, 9.943, 8.437], [9.409, 10.051, 9.736], [0.958, 4.645, 12.143], [4.597, 8.189, 5.898], [6.177, 4.528, 7.836], [0.676, 4.201, 8.462], [3.898, 1.969, 10.02], [8.748, 3.639, 7.738], [8.982, 10.395, 5.23], [5.151, 3.12, 13.528], [6.664, 5.846, 10.012], [1.889, 9.407, 6.799], [8.011, 6.479, 7.722], [9.675, 2.216, 9.663], [7.517, 0.915, 8.672], [2.163, 4.322, 9.071], [4.516, 2.015, 8.502], [3.12, 7.454, 13.618], [9.978, 0.842, 7.446], [9.97, 1.032, 5.831], [5.452, 10.163, 7.547], [8.366, 7.775, 5.407], [2.534, 2.999, 10.028], [2.732, 6.909, 7.104], [2.542, 6.13, 16.791], [0.962, 0.732, 5.223], [0.146, 0.463, 12.057], [3.802, 0.434, 10.556], [2.338, 8.854, 13.99], [9.45, 2.54, 5.471], [2.49, 1.681, 6.961], [9.144, 7.559, 10.31], [7.912, 9.303, 5.748], [8.388, 8.935, 10.484], [6.89, 9.074, 9.776], [9.066, 6.73, 6.462], [6.683, 5.444, 11.574], [4.341, 6.862, 6.758], [4.889, 5.607, 5.854], [3.838, 9.601, 11.551], [9.337, 5.275, 5.78], [9.701, 3.764, 9.059], [8.239, 9.286, 12.025], [0.046, 7.358, 6.792], [3.308, 1.775, 15.351], [9.396, 4.737, 10.277], [7.828, 9.237, 7.382], [9.323, 9.779, 21.152], [1.839, 3.712, 14.512], [1.713, 3.598, 17.928], [-0.065, 1.029, 20.873], [6.654, 8.028, 22.243], [5.503, 2.778, 22.682], [4.063, 2.777, 21.163], [2.695, 9.77, 22.625], [9.668, 9.896, 19.018], [0.25, 6.279, 22.688], [0.966, 7.947, 17.984], [5.503, 6.282, 22.682], [4.393, 3.823, 16.624], [6.938, 2.657, 18.59], [6.655, 4.529, 22.248], [2.693, 6.273, 22.636], [10.044, 6.217, 13.696], [-0.064, 4.527, 20.876], [9.32, 2.779, 21.155], [4.519, 5.793, 17.088], [2.658, 1.027, 20.677], [5.183, 4.527, 20.866], [2.694, 2.769, 22.641], [9.621, 2.835, 19.05], [9.321, 6.279, 21.151], [4.236, 2.435, 19.064], [0.251, 2.776, 22.692], [1.856, 0.69, 17.801], [9.504, 6.174, 18.93], [5.365, 6.312, 15.189], [7.816, 6.27, 12.322], [5.453, 2.476, 15.476], [7.066, 10.188, 13.338], [9.415, 2.986, 13.602], [8.634, 2.059, 15.289], [5.184, 8.025, 20.857], [4.066, 6.275, 21.162], [2.66, 8.015, 20.677], [7.942, 2.782, 22.62], [9.371, 8.044, 18.199], [3.824, 6.109, 18.981], [9.649, 3.935, 16.11], [1.403, 8.024, 22.262], [1.401, 4.524, 22.268], [7.911, 4.529, 20.663], [6.982, 3.856, 11.75], [3.09, 2.289, 17.448], [7.91, 1.033, 20.663], [6.652, 1.029, 22.246], [6.549, 8.561, 14.499], [5.744, 1.123, 18.816], [7.942, 9.779, 22.613], [9.795, 6.193, 11.657], [7.355, 8.731, 17.945], [6.868, 7.644, 16.392], [2.658, 4.516, 20.684], [0.252, 9.776, 22.689], [4.068, 9.775, 21.154], [5.041, 1.149, 16.988], [1.403, 1.025, 22.264], [2.755, 9.853, 12.738], [-0.061, 8.029, 20.868], [10.439, 4.433, 14.412], [5.503, 9.779, 22.676], [7.943, 6.282, 22.615], [4.473, 9.862, 19.033], [7.913, 8.026, 20.661], [8.91, 7.519, 16.311], [2.818, 9.265, 15.46], [5.181, 1.029, 20.861], [10.469, 1.118, 18.455], [5.122, 7.334, 13.574], [2.939, 8.914, 17.612], [2.902, 4.254, 12.386], [5.201, 5.828, 12.211], [2.65, 2.205, 12.735], [9.875, 2.173, 11.81], [1.61, 5.604, 18.614], [4.848, 7.919, 17.163], [3.384, 8.284, 10.652], [0.455, 9.559, 10.94], [6.809, 1.08, 14.8], [7.181, 3.3, 15.978], [8.128, 4.24, 18.059], [2.5, 5.702, 9.927], [9.018, 0.15, 14.158], [9.44, 1.165, 16.818], [5.79, 8.334, 18.993], [6.65, 5.887, 17.486], [9.905, 7.733, 14.751]]}, "run_times": ["melt and quench of 2 cells with the learned potential PET-MAD, 64 runs (162 atoms): 2,129 to 5,358 s each on 4 vCPUs (AMD EPYC, Intel Xeon).", "r²SCAN relaxation, 128 runs (162 atoms): 332 to 5,263 s each on 16 vCPUs (AMD EPYC, Intel Xeon).", "HSE06 single point, 4 runs (162 atoms): 456 to 1,578 s each on 16 vCPUs (AMD EPYC, Intel Xeon)."]}